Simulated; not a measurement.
{"material": "amorphous Ge₃₃Te₃₉Se₂₈", "family": "infrared chalcogenide glasses", "design": {"base": "Ge", "second": "Te", "second_percent": 39, "third": "Se", "third_percent": 28, "fourth": null, "fourth_percent": 0}, "nominal_atomic_percent": {"Ge": 33.0, "Se": 28.0, "Te": 39.0}, "method": "One cell of this glass, which learned potentials quenched from the melt and DFT then relaxed. One cell's values scatter about the glass's. The melts were cooled under a load, which was chosen to bring six trial glasses near their measured densities. So fast a quench leaves more disorder than a real glass has, and the composition may really crystallise or unmix. VASP then calculated the cells in r²SCAN+rVV10 at one k-point, without spin. A cell counts as relaxed if no force is over 0.15 eV/Å. A learned potential proposes how the ions follow a strain or a field, and directions in which it slides are pinned. That can leave one cell's modulus a fifth too high. The moduli are Voigt's averages, an upper bound. Neighbours are counted within 0.4 Å of the sum of their covalent radii but not across four-membered rings, and their means are over the atoms. The mean bond length averages each kind of bond's median. The formation energy is from the elements' crystals and molecules, whose runs had their own cutoff and k-meshes, with no correction. The electrons' responses are plain r²SCAN's. The spectrum is of independent electrons on a finer mesh, with the empty bands raised by HSE06's shift. Tauc's line is fitted where α is 100,000 to 400,000 per cm. The index is at 1550 nm, from that spectrum alone. The index leaves out the defects' absorption, below the Tauc gap or under 0.25 eV in r²SCAN. A nearly gapless cell's index can be a fifth from the others'.", "check_against_measurements": {"summary": "Against measurements on chalcogenide films and glasses, this method's mean error, and its root-mean-square error in a change, were: density 3% low and 4% (32 cases, and 1 with no value); Young's modulus 14% low and 20% (32 cases); index 7% high and 11% (18 cases); dielectric constant κ 4% high and 24% (8 cases, and 2 with no value); Tauc gap 22% low and 29% (27 cases). Over amorphous materials of all sorts, they were 1% high and 2% for 50 bond lengths, and 1% high and 13% for 53 coordination numbers. Between like materials the Tauc gap did no better than predicting no change. There were too few cases to judge dielectric constant κ. No formation energy or thermal conductivity was compared.", "properties": {"density": {"bar": "met", "least_change_taken_as_resolved": "10%"}, "Young's modulus": {"bar": "missed, with an error in a change of 20%, against a bar of 13% and 44% for predicting no change", "least_change_taken_as_resolved": "22%"}, "refractive index": {"bar": "missed, with an error in a change of 11%, against a bar of 3.5% and 22% for predicting no change", "least_change_taken_as_resolved": "13%"}, "mean bond length": {"bar": "missed, with an error in a change of 2.7% among films, against a bar of 2% and 22% for predicting no change", "least_change_taken_as_resolved": "4%"}, "mean coordination number": {"bar": "missed, with an error in a change of 13% (15% among films), against a bar of 10% and 69% for predicting no change", "least_change_taken_as_resolved": "17%"}}, "failed": {"Tauc gap, between like materials": "an error in a change of 29%, against a bar of 9% and 24% for predicting no change"}}, "atoms_in_the_cell": {"Ge": 33, "Se": 28, "Te": 39}, "density_g_per_cm3": 4.953, "youngs_modulus_gpa": 19.382, "mean_coordination": 2.68, "mean_bond_length_angstrom": 2.544, "formation_energy_ev_per_atom": -0.05, "static_dielectric_constant": 18.791, "refractive_index": 3.454, "tauc_gap_ev": 0.767, "bulk_modulus_gpa": 15.175, "shear_modulus_gpa": 7.529, "electronic_dielectric_constant": 10.489, "hse06_gap_between_levels_at_gamma_ev": 0.969, "failures": [], "structure_from_the_learned_potential": {"cubic_cell_side_angstrom": 14.719, "positions_angstrom": {"Ge": [[9.086, 12.093, 0.796], [3.306, 7.258, 11.49], [13.49, 5.077, 8.322], [8.681, 1.104, 7.221], [13.888, 13.645, 11.697], [10.701, 9.597, 4.672], [4.449, 7.084, 7.735], [11.016, 3.922, 5.993], [10.254, 13.006, 10.779], [6.813, 13.733, 13.027], [7.316, 9.949, 3.189], [0.201, 6.921, 1.78], [13.333, 6.66, 4.959], [1.403, 12.013, 0.311], [5.493, 14.21, 5.99], [7.637, 8.413, 6.374], [7.241, 7.833, 11.801], [12.239, 14.688, 8.424], [12.953, 2.413, 5.559], [5.982, 14.44, 9.718], [14.248, 11.179, 11.924], [12.729, 2.814, 11.154], [3.807, 0.418, 3.403], [3.078, 8.6, 0.246], [5.136, 3.059, 5.135], [4.251, 1.419, 14.389], [11.925, 0.974, 1.965], [10.678, 12.897, 2.513], [9.456, 5.613, 14.155], [5.518, 3.944, 10.107], [5.296, 6.675, 4.072], [0.573, 9.665, 9.02], [10.216, 10.67, 11.867]], "Se": [[8.986, 8.966, 10.616], [5.07, 13.93, 14.654], [5.057, 8.903, 11.612], [8.929, 2.827, 5.549], [1.476, 8.884, 2.105], [6.794, 10.445, 5.445], [12.734, 13.499, 1.43], [3.42, 10.961, 14.421], [13.843, 7.169, 7.229], [14.184, 10.82, 14.277], [8.889, 14.045, 14.175], [10.895, 11.959, 4.699], [4.72, 4.753, 7.905], [9.398, 8.815, 2.85], [12.423, 0.156, 6.06], [9.962, 8.78, 6.809], [11.747, 13.99, 12.538], [11.231, 5.663, 4.374], [6.108, 0.889, 3.888], [0.443, 5.651, 3.819], [9.992, 0.364, 3.208], [7.398, 6.389, 5.178], [1.665, 10.637, 11.02], [7.037, 11.988, 2.012], [6.811, 11.71, 11.861], [2.816, 1.614, 1.585], [6.735, 0.926, 11.598], [6.415, 8.318, 8.443]], "Te": [[3.635, 12.54, 3.424], [1.928, 10.899, 6.915], [1.148, 5.578, 14.47], [13.745, 2.632, 13.643], [14.295, 4.982, 10.738], [10.083, 1.176, 9.404], [0.776, 14.402, 13.791], [2.199, 7.376, 9.108], [1.191, 7.956, 12.949], [9.198, 4.012, 12.085], [8.218, 13.397, 6.375], [2.505, 1.534, 12.397], [7.901, 2.306, 1.036], [11.82, 6.517, 13.627], [3.485, 7.841, 5.513], [3.747, 4.759, 11.96], [0.371, 13.051, 6.427], [12.01, 12.189, 8.884], [6.119, 1.545, 7.834], [5.888, 3.432, 14.124], [4.457, 4.534, 2.956], [14.388, 0.814, 9.808], [10.926, 4.809, 8.386], [12.504, 9.42, 11.14], [13.748, 2.441, 3.103], [10.091, 10.03, 14.385], [0.948, 12.696, 2.908], [0.168, 3.264, 7.039], [2.853, 1.528, 5.506], [11.169, 2.363, 14.572], [7.533, 12.38, 9.241], [3.558, 13.567, 9.879], [5.478, 8.476, 2.201], [12.439, 7.748, 1.314], [4.429, 11.542, 8.185], [7.672, 5.652, 10.297], [13.236, 9.162, 4.251], [7.372, 7.153, 14.24], [8.766, 4.746, 1.865]]}}, "structure_relaxed_by_dft": {"cubic_cell_side_angstrom": 14.756, "positions_angstrom": {"Ge": [[9.154, 12.036, 0.747], [3.388, 7.262, 11.587], [13.583, 5.113, 8.306], [8.635, 1.157, 7.216], [13.555, 13.364, 10.998], [10.685, 9.617, 4.68], [4.529, 7.158, 7.787], [10.989, 3.971, 5.99], [10.065, 13.289, 11.219], [6.817, 13.773, 13.079], [7.321, 9.845, 3.103], [0.266, 6.972, 1.852], [13.383, 6.723, 4.996], [1.507, 12.196, 0.204], [5.392, 14.195, 6.047], [7.619, 8.497, 6.392], [7.373, 7.817, 11.854], [12.134, 0.155, 8.378], [12.89, 2.463, 5.504], [5.955, 14.459, 9.768], [14.381, 11.21, 11.936], [12.682, 2.809, 11.136], [3.848, 0.324, 3.397], [3.064, 8.731, 0.367], [5.11, 2.928, 5.208], [4.3, 1.437, 14.51], [11.907, 0.998, 1.913], [10.664, 12.929, 2.477], [9.669, 5.546, 14.196], [5.572, 3.962, 10.131], [5.299, 6.643, 4.142], [0.633, 9.603, 9.134], [10.222, 10.784, 11.949]], "Se": [[8.999, 9.058, 10.642], [5.322, 14.095, 0.171], [5.158, 8.867, 11.759], [8.885, 2.896, 5.516], [1.418, 9.013, 2.193], [6.713, 10.429, 5.323], [12.747, 13.551, 1.464], [3.506, 11.053, 14.481], [13.919, 7.237, 7.257], [14.303, 10.936, 14.283], [9.014, 13.952, 14.058], [10.823, 11.99, 4.66], [4.882, 4.829, 7.904], [9.413, 8.715, 2.9], [12.31, 0.195, 6.007], [9.926, 8.922, 6.857], [12.002, 13.923, 12.644], [11.252, 5.762, 4.411], [6.138, 0.863, 3.967], [0.476, 5.691, 3.89], [9.943, 0.376, 3.118], [7.408, 6.422, 5.261], [1.77, 10.547, 11.134], [7.036, 11.838, 1.826], [6.683, 11.764, 11.924], [2.841, 1.608, 1.659], [6.676, 0.945, 11.666], [6.459, 8.44, 8.497]], "Te": [[3.633, 12.488, 3.455], [1.85, 10.943, 6.995], [1.304, 5.609, 14.665], [13.763, 2.674, 13.573], [14.265, 4.973, 10.774], [9.988, 1.336, 9.421], [0.758, 14.417, 13.651], [2.276, 7.363, 9.177], [1.258, 7.948, 13.039], [9.364, 4.033, 12.04], [8.232, 13.438, 6.492], [2.705, 1.179, 12.434], [7.861, 2.352, 1.041], [12.017, 6.507, 13.664], [3.528, 7.907, 5.556], [3.703, 4.75, 11.914], [0.229, 13.06, 6.59], [11.897, 12.383, 9.057], [6.044, 1.527, 7.863], [5.842, 3.519, 14.191], [4.476, 4.457, 3.078], [14.332, 0.874, 9.714], [11.023, 4.857, 8.391], [12.518, 9.632, 10.988], [13.621, 2.601, 3.019], [10.257, 10.006, 14.426], [0.986, 12.742, 2.805], [0.134, 3.327, 6.902], [2.868, 1.31, 5.581], [11.181, 2.268, 14.482], [7.553, 12.445, 9.256], [3.535, 13.54, 10.063], [5.525, 8.272, 2.086], [12.57, 7.79, 1.296], [4.345, 11.58, 8.225], [7.758, 5.625, 10.327], [13.24, 9.238, 4.307], [7.558, 7.071, 14.288], [8.873, 4.726, 1.882]]}}, "run_times": ["melt and quench on a learned NEP in LAMMPS, and an anneal on PET-MAD-S 1.6, 6 runs (100 atoms): 1,094 to 1,118 s each on 4 vCPUs (AMD EPYC).", "r²SCAN+rVV10 relaxation in VASP, 6 runs (100 atoms): 596 to 2,468 s each on 16 vCPUs (AMD EPYC, Intel Xeon).", "r²SCAN response to a field in VASP, 4 runs (100 atoms): 1,663 to 2,932 s each on 16 vCPUs (AMD EPYC, Intel Xeon).", "r²SCAN+rVV10 force constants in VASP, 4 runs (100 atoms): 539 to 876 s each on 16 vCPUs (AMD EPYC, Intel Xeon).", "r²SCAN+rVV10 elastic constants in VASP, 6 runs (100 atoms): 649 to 1,401 s each on 16 vCPUs (AMD EPYC, Intel Xeon).", "HSE06 levels in VASP, 4 runs (100 atoms): 177 to 285 s each on 16 vCPUs (AMD EPYC, Intel Xeon).", "r²SCAN optical spectrum in VASP, 4 runs (100 atoms): 636 to 922 s each on 16 vCPUs (AMD EPYC)."]}